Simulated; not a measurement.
{"formula": "K2CO3", "space_group": "P6_3/mmc", "property": "spin–orbit splittings at the band edges", "method": {"name": "r²SCAN with spin–orbit coupling", "program": "dft", "known_error": "In our tests on 11 semiconductors with no atom heavier than tellurium, r²SCAN's split-off energies were typically 5% under the measured ones (in Carrier and Wei, arXiv:cond-mat/0403409), while its gaps are usually too narrow, and its spin splittings have had only one test against measurement (Sakano et al., arXiv:1205.3005)."}, "notes": ["The bands, and so the gap, were made self-consistent with spin–orbit coupling, with no atom moved.", "The crystal has an inversion, which with time reversal keeps every level twofold, so no band's spins are split.", "The remaining notes are on the crystal's structure and ground state.", "A real form can lie above another if it is made at high pressure or temperature. DFT can also misrank two forms, as r²SCAN puts rutile above anatase, and hcp Co above bcc.", "The gap in r²SCAN is typically 20 to 30% too narrow, by our tests."], "values": {"r²SCAN_gap_without_the_coupling_eV": 4.08, "r²SCAN_gap_with_the_coupling_eV": 4.08, "valence_top_at": "Γ", "conduction_bottom_at": "Γ", "valence_spin_splitting_meV": 0, "valence_spin_splitting_coefficient_α_eV_Å": 0, "conduction_spin_splitting_meV": 0, "conduction_spin_splitting_coefficient_α_eV_Å": 0}, "structure": {"cell": {"a": 5.741, "c": 6.829}, "sites": [["K", "2a", 0, 0, 0], ["K", "2c", "1/3", "2/3", 0.25], ["C", "2d", "1/3", "2/3", 0.75], ["O", "6h", 0.7965, 0.593, 0.25]], "relaxed_in": "r²SCAN", "starting_structure": "a calculated one from the Materials Project"}, "ground_state": {"method": "r²SCAN", "program": "dft", "energy_above_hull_meV_per_atom": 15, "magnetic_order": "none"}, "notes_on_the_results": {"notes": ["Without the coupling, neither edge is a threefold level that lies clear of the other bands, so no split-off energy is given.", "The remaining notes are on the crystal's structure and ground state.", "The crystal lies 15 meV per atom above another structure of this formula, a measured one (COD 9009644) in space group P2_1/c."]}, "run_times": {"this_property": ["r²SCAN+SOC single point with band energies (12 atoms, 4×4×4 k-mesh, with a search for the band edges over many further k-points): 8 s on 16 vCPUs (AMD EPYC)."]}}